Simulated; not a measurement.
{"formula": "HfSe2", "space_group": "P-3m1", "property": "point defect", "of": {"defect": "Se vacancy"}, "method": {"name": "HSE06 supercell at one k-point, with the atoms relaxed from where r²SCAN+rVV10 left them after a search in PBEsol, and corrected for its size, with r²SCAN+rVV10's changes of energy in a larger supercell of 108 atoms", "program": "VASP 6.6.1, with our DFT code for the band gap and the permittivities, and pydefect 0.10.1 for the correction", "known_error": "Seven anion vacancies' levels were 0.5 eV from measured ones on average; those tests had no larger supercell and no relaxation in the hybrid."}, "notes": ["Charges from +2 to 0 were calculated, in a supercell of 54 atoms whose images lie 11.3 Å apart. There, at one mean-value k-point, away from Γ, VASP relaxed five defect structures with PBEsol, and then, with r²SCAN+rVV10, the best at each charge that the defect held. A relaxation stops, often at its first step in the second functional, once it is predicted to gain under 4 meV more in the first or 8 meV in the second, and that gain is counted. One that runs out of steps may have up to 50 meV left. The size correction (after Kumagai and Oba) uses a static permittivity of 6 to 44 by axis.", "A shallow level's depth isn't the hybrid's own, since the model takes its mass and permittivity from the study in r²SCAN.", "The remaining notes are on the crystal's structure and ground state.", "With spin–orbit coupling a gap in r²SCAN+rVV10 is usually too narrow, so it needn't be nearer the real one than the gap without."], "caution": "Some of these results are doubtful; see the notes after them.", "structure": {"cell": {"a": 3.752, "c": 6.207}, "sites": [["Hf", "1a", 0, 0, 0], ["Se", "2d", "1/3", "2/3", 0.2511]], "relaxed_in": "r²SCAN+rVV10", "starting_structure": "a calculated one from the Materials Project"}, "values": {"host_band_gap_eV": 1.17, "stable_charges": [2, 1, 0], "further_charges_may_be_stable": true, "transition_levels": [{"charges": "+2/+1", "above_valence_band_eV": 1.12, "below_conduction_band_eV": 0.05, "kind": "shallow donor"}, {"charges": "+1/0", "above_valence_band_eV": 1.16, "below_conduction_band_eV": 0.01, "kind": "shallow donor"}]}, "ground_state": {"method": "r²SCAN+rVV10", "program": "our DFT code", "energy_above_hull_meV_per_atom": 0, "magnetic_order": "none"}, "notes_on_the_results": {"notes": ["VASP then relaxed the perfect cell and two of the defect's structures in HSE06, on the same lattice but without dispersion forces. The perfect cell's atoms moved by up to 0.01 Å, which gained 0.02 eV, and the defect's structures were given the same moves beforehand. The valence-band top is the perfect cell's highest level, moved by r²SCAN's step from its k-point to the true top. The gap of 1.17 eV is HSE06's by our DFT code on r²SCAN's structure, plus the 0.01 eV by which relaxing widened it at the cell's k-point. These values leave out spin–orbit coupling, which narrows the ground state's gap by 0.18 eV.", "With r²SCAN+rVV10, VASP also relaxed the states that are stable or nearly so in a larger supercell, of 108 atoms whose images lie 14.4 Å apart, and corrected them likewise. That changed their energies by −0.38 eV at +2. HSE06 wasn't run in that cell, and its energies at those charges are given the same changes.", "As the Fermi level rises through the gap, the defect's charge goes from +2 to +1, then 0. (+2/+1) is shallow: no deeper state of its electron was found, and a hydrogen-like model with a calculated band mass of 0.5 free-electron masses binds it by roughly 0.051 eV. (+1/0) is shallow: no deeper state of its electron was found, and a hydrogen-like model with a calculated band mass of 0.5 free-electron masses binds it by roughly 0.013 eV. No negative state was found to be stable in the gap.", "Counting from the valence-band top, the study from r²SCAN+rVV10's energies, in HSE06's gap of 1.16 eV on r²SCAN's structure, has (+2/+1) shallow, about 0.051 eV from the conduction-band bottom by a hydrogen-like model; (+1/0) shallow, about 0.013 eV from the conduction-band bottom by a hydrogen-like model.", "At a charge of +2, its 3 nearest Hf (at first 2.66 Å away) move about 0.35 Å outwards.", "The defect's own relaxation in HSE06 gained 0.01 eV at +2 and 0.01 eV at +1.", "No run was made at a negative charge, since the search stops where PBEsol shows no level of the defect's own for more electrons, so such a state isn't ruled out.", "The remaining notes are on the crystal's structure and ground state.", "At its size, the gap in r²SCAN+rVV10 is typically 20 to 40% too narrow, by our tests, and can be under half the real one."]}, "run_times": {"this_property": ["Our DFT code, r²SCAN single point, 2 runs (3 atoms): 5 s (144 k-points) and 8 s (600 k-points) on 4 vCPUs (AMD EPYC).", "Our DFT code, r²SCAN single point with band energies, 4 runs (3 atoms): from 5 s (320 k-points, bands at 15 k-points) to 7 s (320 k-points, bands at 207 k-points) on 4 vCPUs (AMD EPYC), summing to 23 s.", "Our DFT code, HSE06 single point with band energies (3 atoms, 243 k-points, bands at 4 k-points): 40 s on 16 vCPUs (AMD EPYC).", "Our DFT code, r²SCAN DFPT Γ-point phonons, permittivity and Born charges with their ground state (3 atoms, 243 k-points, 1,125-point k-mesh for the density and further k-points of its own for the field's response): 58 s on 4 vCPUs (AMD EPYC).", "pydefect, finite-size charge corrections, 7 runs: 2 to 3 s each on 4 vCPUs, summing to 18 s.", "Its runs, timed or not, include those on the perfect crystal, and the semilocal search for the defect's structures."]}}